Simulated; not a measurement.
{"formula": "Ca2Ni4Sn3Ge", "space_group": "P-4m2", "property": "electric field gradients and quadrupole couplings", "method": {"name": "r²SCAN", "program": "our DFT code", "known_error": "In our tests on 74 crystals, 83 quadrupole couplings of various elements lay typically 10% from the measured ones, and within 25% four times in five, though small ones can be far off."}, "notes": ["The gradients are for atoms at rest. Vzz is the tensor's principal value of largest size. A coupling is the size of eQVzz/h, for the isotope's tabulated quadrupole moment Q (Stone, IAEA, INDC(NDS)-0833, 2021). A site's number counts its element's sites in the structure's order.", "Spin–orbit coupling is left out, which can move the gradients at and beside Sn. In our tests it moved some heavy elements' by next to nothing, and Bi's in Bi₂Se₃ by over half."], "caution": "Some of these results are doubtful; see the notes after them.", "values": {"sites": {"Ca": {"Vzz_1e21_V_per_m2": 0.6, "asymmetry": 0.32, "Vzz_axis": "along c", "isotope": "43Ca", "quadrupole_coupling_size_MHz": 0.589, "highest_NQR_line_MHz": 0.125}, "Ni1": {"Vzz_1e21_V_per_m2": null}, "Ni2": {"Vzz_1e21_V_per_m2": null}, "Ni3": {"Vzz_1e21_V_per_m2": -2.37, "asymmetry": 0.03, "isotope": "61Ni", "quadrupole_coupling_size_MHz": 9.29, "highest_NQR_line_MHz": 4.65}, "Sn1": {"Vzz_1e21_V_per_m2": -13.0, "asymmetry": 0.0}, "Sn2": {"Vzz_1e21_V_per_m2": null}, "Ge": {"Vzz_1e21_V_per_m2": -7.12, "asymmetry": 0.0, "isotope": "73Ge", "quadrupole_coupling_size_MHz": 33.8, "highest_NQR_line_MHz": 5.63}}}, "structure": {"cell": {"a": 4.301, "c": 10.185}, "sites": [["Ca", "2g", 0, 0.5, 0.2513], ["Ni", "1a", 0, 0, 0], ["Ni", "1b", 0.5, 0.5, 0], ["Ni", "2g", 0, 0.5, 0.6222], ["Sn", "1c", 0.5, 0.5, 0.5], ["Sn", "2g", 0, 0.5, 0.8709], ["Ge", "1d", 0, 0, 0.5]], "relaxed_in": "r²SCAN", "starting_structure": "a calculated one from the Alexandria database"}, "ground_state": {"method": "r²SCAN", "program": "our DFT code", "energy_above_hull_meV_per_atom": 54, "magnetic_order": "none"}, "notes_on_the_results": {"notes": ["In 10²¹ V/m², Vzz comes out as +0.05 (asymmetry 0.00) at Ni1, +0.06 (asymmetry 0.00) at Ni2 and −0.34 (asymmetry 0.71) at Sn2. That isn't given as a value, since it changes much with the k-points.", "The gradient at Ni3 is less sure than the known error says. In our repeats of gradients over 0.3 × 10²¹ V/m² that passed our other checks, our DFT code's and VASP's sizes differed by over a quarter at 17 of 48 sites of Ni and 12 of 44 of Ir, against 4% of all others.", "At Ni3, Sn1 and Ge, a coarser mesh of k-points may change the gradient by up to a quarter, or by 0.04 × 10²¹ V/m² where it is small."]}, "run_times": {"this_property": ["Our DFT code, r²SCAN single point with electric field gradients (10 atoms, 2,250 k-points): 66 s on 16 vCPUs (Intel Xeon).", "Our DFT code, r²SCAN single point with electric field gradients (10 atoms, 968 k-points): 2.0 min on 4 vCPUs (Intel Xeon).", "Together these used 26 vCPU-minutes."]}}